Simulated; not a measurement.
{"formula": "K6ZnBi5", "space_group": "Pmmn", "property": "surface energy and work function", "of": {"face": "(0 1 1)", "termination": "KBi, with K at 0.78 Å beneath it as cut"}, "method": {"name": "r²SCAN+rVV10 on a slab", "program": "dft", "known_error": "In our r²SCAN tests, work functions were 0.2 eV too low on average and up to 0.7 (37 faces of 16 crystals), and five elements' mean surface energies within 21% of measurement; compounds' are untested."}, "notes": ["The surface stress is rough: in our test on one face of a metal, it went from 0.8 to 1.9 N/m with the mesh and the thickness.", "The cut breaks 11.5 K–K (4.28 to 4.55 Å) and 9.6 K–Bi (3.56 to 3.80 Å) bonds per nm², for the two new faces together.", "The slab is bare and stoichiometric. A learned potential (PET-OMat) chose its cut and starting positions, from which r²SCAN+rVV10 relaxed it. A reconstruction may have been missed, and no other thickness was tried.", "The values leave out spin–orbit coupling."], "caution": "Some of these results are doubtful; see the notes after them.", "values": {"surface_energy_J_per_m2": 0.31, "work_function_eV": 2.71, "tensile_surface_stress_averaged_over_directions_N_per_m": 0.1, "outer_atoms_move_out_from_slab_middle_A": {"Bi": -0.11, "K": 0.27}}, "structure": {"origin_choice": 2, "cell": {"a": 5.477, "b": 15.207, "c": 11.477}, "sites": [["K", "2a", 0.25, 0.25, 0.1072], ["K", "2a", 0.25, 0.25, 0.7532], ["K", "4e", 0.25, 0.1181, 0.4393], ["K", "4e", 0.25, 0.518, 0.8153], ["Zn", "2b", 0.25, 0.75, 0.4615], ["Bi", "2b", 0.25, 0.75, 0.6927], ["Bi", "4e", 0.25, 0.6016, 0.3316], ["Bi", "4e", 0.25, 0.6504, 0.0812]], "relaxed_in": "r²SCAN+rVV10", "starting_structure": "a calculated one from the Materials Project", "slab": {"atoms": 48, "thickness_A": 18.3, "surface_cell": {"a": 5.48, "b": 19.05, "gamma": 90.0}}}, "ground_state": {"method": "r²SCAN+rVV10", "program": "dft", "energy_above_hull_meV_per_atom": 0, "magnetic_order": "none"}, "notes_on_the_results": {"notes": ["The atoms of so soft a crystal can stay where the learned potential left them, with forces under the limit, so the outer atoms' moves are unsure.", "Another cut of this face gives 0.29 J/m².", "The remaining notes are on the crystal's structure and ground state.", "Spin–orbit coupling takes the ground state's density of states at the Fermi level from 0.21 to 0.15 per eV per atom."]}, "run_times": {"this_property": ["The learned potential PET-OMat, first guess at the structure, which DFT may not use (24 atoms): 8 s on 4 vCPUs (AMD EPYC).", "The learned potential PET-OMat, screening and relaxations of candidate slabs, 4 runs: from 33 s (at most 112 atoms, 1 face) to 6.5 min (at most 112 atoms, 13 faces) on 16 vCPUs (AMD EPYC), summing to 11 min.", "r²SCAN+rVV10 relaxation in a fixed cell, 5 runs (cell with vacuum): from 39 s (24 atoms, 21 k-points, 5 steps) to 2.0 min (48 atoms, 14 k-points, 5 steps) on 16 vCPUs (Intel Xeon), summing to 6.0 min.", "r²SCAN+rVV10 single point, 8 runs: from 40 s (24 atoms, 40 k-points, cell with vacuum) to 2.4 min (48 atoms, 30 k-points, cell with vacuum) on 16 vCPUs (Intel Xeon), summing to 9.7 min.", "Together these used 7.2 vCPU-hours.", "These runs were for 5 cuts of its faces together."]}}